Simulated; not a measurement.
{"formula": "InAs", "crystal": "InAs", "space_group": "F-43m", "property": "how much a point defect lowers the lattice thermal conductivity", "of": {"defect": "P on As's site", "site": "4c (0.25, 0.25, 0.25)", "charge": 0, "unpaired_electrons": 0, "guest's_distance_from_that_site_in_r²SCAN_Å": 0.0, "masses_amu": {"P": 31.0, "As": 74.9}, "1e20_per_cm3_as_percent_of_the_atoms": 0.29}, "series": ["Defects on As's site in InAs, at a charge of 0, as scatterers of heat", "P on As's site in InAs, at each charge, as a scatterer of heat", "P on As's site in different crystals, at a charge of 0, as a scatterer of heat"], "method": {"programs": "VASP 6.6.1 for the forces, phono3py 4.13 for three-phonon scattering and the Boltzmann equation, FourPhonon 1.3 for four-phonon scattering, and our own scripts for the sum over the three lowest branches, isotope scattering (by Tamura's formula), relaxations, force constants and T-matrix", "steps": ["The defect's spin and starting structure were taken from a separate search of ours in VASP, among several structures. By that search's energies in r²SCAN+rVV10, set against HSE06's band edges, this is its stable charge for Fermi levels from 0 to 0.43 eV above the valence-band top, in a gap of 0.43 eV.", "It was relaxed in r²SCAN in supercells of 64 and 216 sites, and from r²SCAN's structure in HSE06 and in PBEsol in 64, each at that method's own lattice constants. Since one k-point can distort a defect in the small supercell, r²SCAN relaxed it there with 4 symmetric ones, and the force that one alone then leaves was taken out of the other two methods' relaxations. Its distances and stretching constants are given for the large supercell in r²SCAN, and for the small one in the other two.", "In each of those, force constants were calculated for the guest and its first neighbours, and for any far-moved or spin-bearing atoms and their neighbours, by moves of ±0.02 Å, with symmetry used for equivalent atoms. In r²SCAN's small supercell that was done for the nearest 17 atoms, out to about the second neighbours, and every method takes the outer ones' part from there. HSE06 and PBEsol take the change from the small supercell to the large one from r²SCAN. Further out, to about 12 Å, the change in the force constants comes from the defect's strain and the pure crystal's third-order constants.", "Each phonon's rate of scattering is the T-matrix's, which holds to all orders for one defect in an endless crystal (after Mingo and others, 2010). It's averaged over the defect's orientations, multiplied by the concentration, and added to the phonon's other rates. A rate that is given for a frequency is a weighted mean over the phonons within about 12% of it, each scaled to it as the fourth power (or within about 20% and as the square, for the pure crystal's). So near a sharp resonance it can be far from the rate at that very frequency. Mass and bonds interfere, so their separate parts don't add up to the whole. A resonance here is a frequency at which one scattering channel's phase shift rises through an odd multiple of π/2, where that channel scatters as strongly as it can. It may be sharp or very broad, and is counted only if the shift goes on by at least 0.1π before it falls back. The shifts are found with the crystal's spectrum smoothed over about 0.2% of its highest frequency, so a resonance that needs a sharper feature of that spectrum, such as a flat band's edge, isn't counted. In 200 tests on coarser grids of frequencies and wavevectors, 96% gave the same result within 3%. In the others the lowest resonance moved by up to 60%, or was found on only one grid.", "The pure crystal was relaxed in each method, at 0 K and with no thermal expansion. HSE06's was relaxed in r²SCAN with the hybrid's change in the forces and stress added, as found in a supercell of 64 atoms.", "Its harmonic force constants come from moving each atom by ±0.02 Å, in r²SCAN in a supercell of 216 atoms. HSE06's and PBEsol's are those, plus the method's own difference from r²SCAN in 64 atoms. Each supercell has one k-point, away from Γ, and a cutoff of 420 eV. The host's In has its d shell in the PAW core. The dipoles' long-range part has VASP's Born charges in PBEsol, and the electronic permittivity in HSE06 from our DFT code. It's multiplied by 1.01 in HSE06 and 0.86 in PBEsol, as fitted to their distant force constants.", "Its third- and fourth-order constants were fitted to the forces in small, randomly shaken supercells, in r²SCAN and in PBEsol. HSE06 has no fit of its own. It takes r²SCAN's, with the third order multiplied by 1.03, the ratio of the two methods' cubic forces in one shaken supercell.", "The conductivity is the lattice's alone, with three-phonon, four-phonon and natural isotope scattering, and is a mean over directions unless one is named. Relaxation times were summed over a mesh of 29,791 wavevectors, except in the three lowest branches, which our own script summed over 6,000 distinct ones that crowd towards Γ. There the three- and four-phonon rates are interpolated, with the three-phonon ones near Γ calculated on meshes two and four times as fine. For longer waves than were calculated, both are taken to fall as the square of the frequency. What the full solution of the Boltzmann equation adds to the relaxation times' result was taken from a mesh of 9,261 wavevectors, and the tunnelling between branches was added."], "known_error": "This method missed our pass mark against measurements at 300 K. For 11 impurities that give few free carriers, r²SCAN's added thermal resistivity is typically off by a factor of 1.6, either way, where the mark was 1.5. The worst three are off by 2.5 to 3, and the conductivity itself typically by 22%. Of 21 pairs of their samples that differ clearly, 15 are in the right order. A twelfth impurity gave no result. The change in the force constants is cut off beyond the nearest atoms, in every method alike. Against r²SCAN's own forces for a frozen sound wave, on ten dopants, that put the bonds' part of the scattering off by about 10% in the middle of the acoustic band, and by a typical factor of 1.5 (2.7 at worst) at the lowest frequencies tested, either way. Against published calculations of 12 defects, r²SCAN's added resistivity is within 40% for nine. For three shallow dopants it's about two to four times smaller than theirs, which we haven't explained."}, "results": {"r²SCAN": {"mean_conductivity_at_300_K_W_per_m_K": {"pure": 25.3, "1e17 per cm³": 25.3, "1e18 per cm³": 25.3, "1e19 per cm³": 25.0, "1e20 per cm³": 23.0, "1e21 per cm³": 15.8}, "defects_per_cm3_that_lower_it_by": {"a tenth": 1.1e+20, "half": "over 1e21"}, "with_1e20_defects_per_cm3": {"fall_at_300_K_percent": 9.1, "added_thermal_resistivity_at_300_K_m_K_per_kW": 4.0, "conductivity_at_300_K_with_part_of_the_scattering_W_per_m_K": {"the change of mass alone": 23.7, "the change of the bonds alone": 24.8}, "other_conductivities_W_per_m_K": {"at 200 K": {"pure": 42.9, "with_defects": 36.8}, "at 400 K": {"pure": 17.5, "with_defects": 16.4}, "at 600 K": {"pure": 10.3, "with_defects": 9.95}, "with boundaries that limit free paths to 20 nm, at 300 K": {"pure": 3.37, "with_defects": 3.22}, "with boundaries that limit free paths to 100 nm, at 300 K": {"pure": 7.73, "with_defects": 7.16}, "with boundaries that limit free paths to 1000 nm, at 300 K": {"pure": 16.4, "with_defects": 14.8}}, "below_which_half_of_the_heat_is_carried_by_relaxation_times_at_300_K": {"frequency_THz": {"pure": 1.1}, "free_path_nm": {"pure": 420}}, "mean_scattering_rates_of_phonons_at_300_K_per_ns": {"0.5 THz": {"by_the_defects": 0.011, "by_their_mass_alone": 0.0089, "by_their_bonds_alone": 0.0016, "in_the_pure_crystal": 2.8}, "1 THz": {"by_the_defects": 0.28, "by_their_mass_alone": 0.2, "by_their_bonds_alone": 0.057, "in_the_pure_crystal": 5.0}, "1.5 THz": {"by_the_defects": 5.3, "by_their_mass_alone": 2.5, "by_their_bonds_alone": 2.4, "in_the_pure_crystal": 29}, "2 THz": {"by_the_defects": 15, "by_their_mass_alone": 3.8, "by_their_bonds_alone": 5.2, "in_the_pure_crystal": 100}}}, "lowest_resonance": {"frequency_THz": 2.3}, "the_guest's_neighbours": [{"to": "4 In", "distance_Å": 2.6, "stretching_constant_eV_per_Å2": 5.1}], "As's_neighbours_in_the_pure_crystal": [{"to": "4 In", "distance_Å": 2.65, "stretching_constant_eV_per_Å2": 5.2}], "principal_stiffnesses_against_moving_that_atom_alone_eV_per_Å2": {"P": [9.6, 9.6, 9.6], "As in the pure crystal": [9.4, 9.4, 9.4]}}, "HSE06": {"mean_conductivity_at_300_K_W_per_m_K": {"pure": 28.4, "1e17 per cm³": 28.4, "1e18 per cm³": 28.4, "1e19 per cm³": 28.1, "1e20 per cm³": 26.0, "1e21 per cm³": 17.9}, "defects_per_cm3_that_lower_it_by": {"a tenth": 1.2e+20, "half": "over 1e21"}, "with_1e20_defects_per_cm3": {"fall_at_300_K_percent": 8.5, "added_thermal_resistivity_at_300_K_m_K_per_kW": 3.3, "conductivity_at_300_K_with_part_of_the_scattering_W_per_m_K": {"the change of mass alone": 26.6, "the change of the bonds alone": 27.9}, "other_conductivities_W_per_m_K": {"at 200 K": {"pure": 47.7, "with_defects": 41.4}, "at 400 K": {"pure": 19.9, "with_defects": 18.7}, "at 600 K": {"pure": 11.9, "with_defects": 11.4}, "with boundaries that limit free paths to 20 nm, at 300 K": {"pure": 3.5, "with_defects": 3.35}, "with boundaries that limit free paths to 100 nm, at 300 K": {"pure": 8.21, "with_defects": 7.65}, "with boundaries that limit free paths to 1000 nm, at 300 K": {"pure": 18.0, "with_defects": 16.4}}, "below_which_half_of_the_heat_is_carried_by_relaxation_times_at_300_K": {"frequency_THz": {"pure": 1.1}, "free_path_nm": {"pure": 470}}, "mean_scattering_rates_of_phonons_at_300_K_per_ns": {"0.5 THz": {"by_the_defects": 0.0092, "by_their_mass_alone": 0.0079, "by_their_bonds_alone": 0.0013, "in_the_pure_crystal": 2.5}, "1 THz": {"by_the_defects": 0.21, "by_their_mass_alone": 0.16, "by_their_bonds_alone": 0.04, "in_the_pure_crystal": 4.1}, "1.5 THz": {"by_the_defects": 3.2, "by_their_mass_alone": 1.8, "by_their_bonds_alone": 1.0, "in_the_pure_crystal": 23}, "2 THz": {"by_the_defects": 17, "by_their_mass_alone": 4.6, "by_their_bonds_alone": 5.5, "in_the_pure_crystal": 88}}}, "lowest_resonance": "none up to 2.9 THz, below which over 90% of the pure crystal's heat is carried", "the_guest's_neighbours": [{"to": "4 In", "distance_Å": 2.59, "stretching_constant_eV_per_Å2": 5.2}], "As's_neighbours_in_the_pure_crystal": [{"to": "4 In", "distance_Å": 2.65, "stretching_constant_eV_per_Å2": 5.3}], "principal_stiffnesses_against_moving_that_atom_alone_eV_per_Å2": {"P": [10.0, 10.0, 10.0], "As in the pure crystal": [9.8, 9.8, 9.8]}}, "PBEsol": {"mean_conductivity_at_300_K_W_per_m_K": {"pure": 21.6, "1e17 per cm³": 21.6, "1e18 per cm³": 21.5, "1e19 per cm³": 21.3, "1e20 per cm³": 19.5, "1e21 per cm³": 13.6}, "defects_per_cm3_that_lower_it_by": {"a tenth": 1.1e+20, "half": "over 1e21"}, "with_1e20_defects_per_cm3": {"fall_at_300_K_percent": 9.4, "added_thermal_resistivity_at_300_K_m_K_per_kW": 4.8, "conductivity_at_300_K_with_part_of_the_scattering_W_per_m_K": {"the change of mass alone": 20.2, "the change of the bonds alone": 21.0}, "other_conductivities_W_per_m_K": {"at 200 K": {"pure": 37.1, "with_defects": 31.6}, "at 400 K": {"pure": 14.6, "with_defects": 13.6}, "at 600 K": {"pure": 8.51, "with_defects": 8.19}, "with boundaries that limit free paths to 20 nm, at 300 K": {"pure": 3.21, "with_defects": 3.05}, "with boundaries that limit free paths to 100 nm, at 300 K": {"pure": 7.06, "with_defects": 6.49}, "with boundaries that limit free paths to 1000 nm, at 300 K": {"pure": 14.2, "with_defects": 12.8}}, "below_which_half_of_the_heat_is_carried_by_relaxation_times_at_300_K": {"frequency_THz": {"pure": 1.0}, "free_path_nm": {"pure": 360}}, "mean_scattering_rates_of_phonons_at_300_K_per_ns": {"0.5 THz": {"by_the_defects": 0.013, "by_their_mass_alone": 0.011, "by_their_bonds_alone": 0.0024, "in_the_pure_crystal": 3.2}, "1 THz": {"by_the_defects": 0.41, "by_their_mass_alone": 0.27, "by_their_bonds_alone": 0.1, "in_the_pure_crystal": 7.5}, "1.5 THz": {"by_the_defects": 12, "by_their_mass_alone": 4.2, "by_their_bonds_alone": 6.3, "in_the_pure_crystal": 40}, "2 THz": {"by_the_defects": 19, "by_their_mass_alone": 4.3, "by_their_bonds_alone": 7.7, "in_the_pure_crystal": 110}}}, "lowest_resonance": {"frequency_THz": 2.2}, "the_guest's_neighbours": [{"to": "4 In", "distance_Å": 2.59, "stretching_constant_eV_per_Å2": 5.1}], "As's_neighbours_in_the_pure_crystal": [{"to": "4 In", "distance_Å": 2.65, "stretching_constant_eV_per_Å2": 5.2}], "principal_stiffnesses_against_moving_that_atom_alone_eV_per_Å2": {"P": [9.3, 9.3, 9.3], "As in the pure crystal": [9.1, 9.1, 9.1]}}}, "agreement": "At 300 K, 1e20 of these defects per cm³ lower the mean conductivity by 9.1% in r²SCAN, 8.5% in HSE06 and 9.4% in PBEsol. So the methods roughly agree on the added resistivity, whose largest value is 1.47 times the smallest. Beside that of the As that it replaces, the guest's mean stiffness is 2% higher in r²SCAN, 2% higher in HSE06 and 3% higher in PBEsol. In every method the change of mass alone scatters more than that of the bonds. The lowest resonance is at 2.3 THz in r²SCAN and 2.2 THz in PBEsol, but HSE06 has none in the range that was searched.", "structure": {"host": {"cell_in_Å": {"r²SCAN": {"a": 6.131}, "HSE06": {"a": 6.109}, "PBEsol": {"a": 6.123}}, "sites_in_r²SCAN": [["In", "4a", 0.0, 0.0, 0.0], ["As", "4c", 0.25, 0.25, 0.25]], "starting_structure": "a measured one from the Crystallography Open Database"}, "the_guest's_place_in_r²SCAN_as_fractions_of_the_cell": [0.25, 0.25, 0.25], "nearby_atoms_in_r²SCAN_in_Å_from_the_guest_with_x_along_a_and_y_in_the_plane_of_a_and_b": [["P", 0.0, 0.0, 0.0], ["In", -1.5, -1.5, -1.5], ["In", 1.5, 1.5, -1.5], ["In", 1.5, -1.5, 1.5], ["In", -1.5, 1.5, 1.5], ["As", 3.05, 3.05, 0.0], ["As", -3.05, -3.05, 0.0], ["As", -3.05, 0.0, -3.05], ["As", 0.0, 3.05, -3.05], ["As", 3.05, 0.0, 3.05], ["As", 0.0, -3.05, 3.05], ["As", 3.05, -3.05, 0.0], ["As", 0.0, -3.05, -3.05], ["As", 3.05, 0.0, -3.05], ["As", -3.05, 3.05, 0.0], ["As", -3.05, 0.0, 3.05], ["As", 0.0, 3.05, 3.05]]}, "notes": {"on all the methods": ["These values are for this defect alone, spread at random, with no clusters or precipitates. The higher concentrations may be far more than the crystal can dissolve.", "Spin–orbit coupling is left out.", "In r²SCAN, the added resistivity at 1e20 per cm³ changes by 1.5% without the finest mesh of wavevectors, by relaxation times, and by 2% if the second neighbours' own force constants come from the strain alone.", "The pure crystal's band gap closes, or nearly so, at Γ in r²SCAN and PBEsol. The supercells' k-points avoid Γ, and have a gap.", "The pure crystal's own force constants and scattering rates were calculated once beforehand, in 125 core-hours, which the runs below leave out."]}, "run_times": ["r²SCAN relaxation in VASP, 2 runs (64 to 216 atoms): 348 to 1,002 s each on 32 vCPUs (AMD EPYC, Intel Xeon).", "r²SCAN relaxation in VASP (64 atoms): 70 s on 16 vCPUs (AMD EPYC).", "r²SCAN force constants in VASP (64 atoms): 733 s on 16 vCPUs (AMD EPYC).", "the change in the force constants, and the supercell's stability, 4 runs: 1 to 2 s each on 4 vCPUs (AMD EPYC, Intel Xeon).", "r²SCAN force constants in VASP, 2 runs (216 atoms): 1,330 to 1,566 s each on 32 vCPUs (AMD EPYC).", "the T-matrix, and the Boltzmann equation in phono3py, 3 runs: 259 to 370 s each on 16 vCPUs (AMD EPYC, Intel Xeon).", "the scattering's phase shifts, for any resonances, 3 runs: 87 to 100 s each on 16 vCPUs (AMD EPYC, Intel Xeon).", "HSE06 relaxation in VASP (64 atoms): 404 s on 16 vCPUs (AMD EPYC).", "HSE06 force constants in VASP (64 atoms): 1,077 s on 16 vCPUs (Intel Xeon).", "PBEsol relaxation in VASP, 3 runs (64 atoms): 28 to 326 s each on 16 vCPUs (Intel Xeon).", "PBEsol force constants in VASP (64 atoms): 227 s on 16 vCPUs (Intel Xeon)."]}